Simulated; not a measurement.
{"formula": "Mn2ZrSe4", "space_group": "P4_122", "property": "magnetocrystalline anisotropy and orbital moments", "method": {"name": "r²SCAN with spin–orbit coupling, in the projected form, by second variation, without the spins' canting", "program": "dft", "known_error": "On insulators with first-row d³ or high-spin d⁵ ions in our tests, it missed the measured anisotropy by up to 0.35 meV per magnetic atom. On eight of those in the DFT code, second variation missed by up to 0.13 meV, which was half of that crystal's measured value, and gave the wrong sign for one with a tiny anisotropy. r²SCAN has no unique form for spins that can tilt. On 60 random magnets with small cells, in the DFT code but with older PAW data and coarser k-meshes, the spin–orbit part in its multicollinear form, which we trust less, differed from the projected form's by a median of 21%, and had the other sign for 6."}, "notes": ["In the calculated order, spins are parallel out to 3.90 Å, and opposed in all of the Mn1–Mn2 pairs at 4.57 Å and in all at 4.61 Å. An element's sites are numbered as they come in the structure. The real crystal's pattern can be another.", "The anisotropy is for 0 K, and includes the dipolar energy. We haven't tested the orbital moments against measurements.", "The remaining notes are on the crystal's structure and ground state.", "r²SCAN can choose the wrong magnetic order, or give one to a crystal that really has none."], "caution": "Some of these results are doubtful; see the notes after them.", "values": {"anisotropy_constant_MJ_per_m3": 0.027, "anisotropy_energy_meV_per_magnetic_atom": 0.014, "easy_axis": "c", "direction_is_clear_of_the_known_error": false, "orbital_moments_μB": {"spins along c": {"Mn1": 0.012, "Mn2": 0.013}, "spins along a": {"Mn1": 0.013, "Mn2": 0.012}}}, "structure": {"cell": {"a": 7.847, "c": 11.012}, "sites": [["Mn", "4a", 0, 0.2483, 0], ["Mn", "4c", 0.2484, 0.2484, 0.375], ["Zr", "4b", 0.5, 0.2364, 0], ["Se", "8d", 0.0125, 0.2485, 0.7557], ["Se", "8d", 0.2533, 0.4865, 0.9946]], "relaxed_in": "r²SCAN", "starting_structure": "a calculated one from the Alexandria database"}, "ground_state": {"method": "r²SCAN", "program": "dft", "energy_above_hull_meV_per_atom": 44, "magnetic_order": "ferrimagnetic"}, "notes_on_the_results": {"notes": ["Spin–orbit coupling is added to the collinear state by second variation. In r²SCAN the spin moments within atomic spheres are Mn1 4.37, Mn2 −4.22, Zr −0.03 μB. Without spin–orbit coupling, and on a rough k-mesh, the gap is about 0.3 eV.", "The easy axis comes out as c. Spins at right angles to it, along a, cost 0.0143 meV per magnetic atom more, so K = 0.0269 MJ/m³, to within about 0.0004 from the k-points and their smearing. K is less than semilocal functionals usually miss by in an insulator, so which direction is easier isn't settled.", "In meV per magnetic atom, the energy along a less that along c is made of +0.0070 from spin–orbit coupling in second variation and +0.0072 from the dipolar fields between the atoms (without a sample's shape). Half the change in each element's spin–orbit energy is Mn +0.0089, Zr −0.0038, Se +0.0018. That splits what two elements cause together equally between them, and would add up to the first part if second order were exact.", "Orbital moments are means over a site's atoms, projected on orthogonalised (Löwdin) atomic orbitals, in second variation, and positive where parallel to the atom's spin.", "The dipolar part is summed over the spin density of the run without spin–orbit coupling. It leaves out each atom's field on itself, taking an atom to be all the points that lie nearest to it. With touching spheres as the atoms, it would be +0.0073 meV per magnetic atom, in place of +0.0072.", "In its projected form, r²SCAN sees the spin density only along the direction that is being tested, so a tilt of the spins away from that direction has no exchange field. Symmetry lets the spins cant when they lie along some of these directions. The projected form leaves out the energy of that canting, which can exceed the whole anisotropy, and reverse its sign. Second variation in the multicollinear form, which includes canting but can also give an ion a false anisotropy, above all one of spin ½, would make the whole energy along a less that along c +0.0165 meV per magnetic atom, in place of +0.0143.", "The finest k-mesh has 256 points, with a smearing of 0.05 eV. The directions are compared by their free energies at that smearing. The PAW data and the cutoff, of 528 eV, are the defaults of the DFT code.", "The remaining notes are on the crystal's structure and ground state.", "Calculated moments can open a gap as narrow as this crystal's in one that is really a metal, as r²SCAN's do in TaSe₂, though a real gap may also be wider."]}, "run_times": {"this_property": ["r²SCAN single point (28 atoms, 32 k-points, spin-polarised): 26 s on 16 vCPUs (Intel Xeon).", "NumPy and SciPy, dipolar sum over the spin density: 17 s on 16 vCPUs (Intel Xeon).", "r²SCAN single point with force-theorem magnetic anisotropy, continued from the converged state, 3 runs (28 atoms, 32 k-points, spin-polarised): from 78 s to 5.1 min (256-point k-mesh for the non-self-consistent bands) on 16 vCPUs (Intel Xeon), summing to 10 min.", "Together these used 2.9 vCPU-hours."]}}